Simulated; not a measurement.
{"formula": "Sc2PtSe", "space_group": "Cmcm", "property": "electric field gradients and quadrupole couplings", "method": {"name": "r²SCAN", "program": "dft", "known_error": "In our tests on 74 crystals, 83 quadrupole couplings of various elements lay typically 10% from the measured ones, and within 25% four times in five, though small ones can be far off."}, "notes": ["The gradients are for atoms at rest. Vzz is the tensor's principal value of largest size. A coupling is the size of eQVzz/h, for the isotope's tabulated quadrupole moment Q (Stone, IAEA, INDC(NDS)-0833, 2021). A site's number counts its element's sites in the structure's order.", "Spin–orbit coupling is left out, which can move the gradients at and beside Pt. In our tests it moved some heavy elements' by next to nothing, and Bi's in Bi₂Se₃ by over half."], "caution": "Some of these results are doubtful; see the notes after them.", "structure": {"cell": {"a": 3.693, "b": 21.634, "c": 3.957}, "sites": [["Sc", "4c", 0, 0.0641, 0.25], ["Sc", "4c", 0, 0.327, 0.25], ["Pt", "4c", 0, 0.4513, 0.25], ["Se", "4c", 0, 0.1935, 0.25]], "relaxed_in": "r²SCAN", "starting_structure": "a calculated one from the Alexandria database"}, "values": {"sites": {"Sc1": {"Vzz_1e21_V_per_m2": 2.13, "asymmetry": 0.12, "Vzz_axis": "along b (towards a neighbouring Se)", "isotope": "45Sc", "quadrupole_coupling_size_MHz": 11.3, "highest_NQR_line_MHz": 2.43}, "Sc2": {"Vzz_1e21_V_per_m2": -2.19, "asymmetry": 0.31, "Vzz_axis": "along b (along its bonds to Pt and Se)", "isotope": "45Sc", "quadrupole_coupling_size_MHz": 11.7, "highest_NQR_line_MHz": 2.48}, "Pt": {"Vzz_1e21_V_per_m2": null}, "Se": {"Vzz_1e21_V_per_m2": 2.75, "asymmetry": 0.11}}}, "ground_state": {"method": "r²SCAN", "program": "dft", "energy_above_hull_meV_per_atom": 16, "magnetic_order": "none"}, "notes_on_the_results": {"notes": ["In 10²¹ V/m², Vzz comes out as −29.8 (asymmetry 0.44) at Pt. That isn't given as a value, since it's what is left of large parts that cancel, on which our codes have disagreed.", "At Se, a coarser mesh of k-points may change the gradient by up to a quarter, or by 0.04 × 10²¹ V/m² where it is small.", "The remaining notes are on the crystal's structure and ground state.", "Spin–orbit coupling takes the ground state's density of states at the Fermi level from 0.70 to 0.54 per eV per atom. So large a change may come from a sharp peak, and is then unreliable."]}, "run_times": {"this_property": ["r²SCAN single point with electric field gradients, 2 runs (8 atoms): 14 s (1,280 k-points) and 20 s (2,700 k-points) on 16 vCPUs (AMD EPYC)."]}}